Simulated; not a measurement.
{"formula": "CaSc2HfS6", "space_group": "R3", "property": "band gap", "method": {"name": "HSE06, without phonons or spin–orbit coupling, but for the values that name the coupling", "program": "dft", "known_error": "In our tests on 150 semiconductors to which it gave 1 to 4 eV, HSE06 missed the measured gap by 0.3 eV on average, and was up to about 1 eV too narrow in ionic ones."}, "notes": ["The change that spin–orbit coupling makes to the gap is from HSE06 made self-consistent with it.", "Coordinates of k are in the reciprocal axes of the conventional cell."], "structure": {"cell": {"a": 6.575, "c": 17.836}, "sites": [["Ca", "3a", 0, 0, 0], ["Sc", "3a", 0, 0, 0.1994], ["Sc", "3a", 0, 0, 0.7048], ["Hf", "3a", 0, 0, 0.5121], ["S", "9b", 0.0023, 0.3217, 0.1106], ["S", "9b", 0.0606, 0.7066, 0.2738]], "relaxed_in": "r²SCAN", "starting_structure": "a calculated one from the Alexandria database"}, "values": {"band_gap_eV": 2.87, "gap_type": "direct", "valence_top_at": "Γ", "conduction_bottom_at": "Γ", "least_direct_gap_eV": 2.87, "band_gap_with_spin_orbit_eV": 2.83, "gap_type_with_spin_orbit": "indirect, but nearly direct", "least_direct_gap_with_spin_orbit_eV": 2.85}, "ground_state": {"method": "r²SCAN", "program": "dft", "energy_above_hull_meV_per_atom": 53, "band_gap_eV": 2.21, "band_gap_with_spin_orbit_eV": 2.18, "magnetic_order": "none"}, "notes_on_the_results": {"notes": ["The conduction bands are as low at a point near k = (0.2, 0.2, 0), to within 0.01 eV."]}, "run_times": {"this_property": ["HSE06 single point with band energies, 2 runs (10 atoms): 15 s (16 k-points, bands at 2 k-points) and 29 s (50 k-points, bands at 4 k-points) on 16 vCPUs (AMD EPYC).", "HSE06+SOC single point with band energies (10 atoms, 16 k-points, bands at 2 k-points): 99 s on 16 vCPUs (AMD EPYC).", "Together these used 38 vCPU-minutes."]}}